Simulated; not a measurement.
{"formula": "Ba3Rh3Sn", "space_group": "Cmcm", "property": "relaxed structure and formation energy", "method": {"name": "r²SCAN", "program": "dft", "known_error": "On alloys and other crystals with few anions or none in our tests, it missed measured formation enthalpies by 0.05 eV per atom and volumes by 1.5% on average. Its competing phases and elements may have used any of our builds. Put on one zero, their energies agreed within 0.13 meV per atom in nine of ten, but about one magnetic run in fifty ended in another state."}, "notes": ["A learned potential took the relaxation's first steps, and DFT finished it. No distortion of lower symmetry was looked for, except any that an order of spins or orbitals brings, so the crystal may be unstable against one.", "The values with spin–orbit coupling rest on a further run, with no atom moved. All the others leave it out.", "The hull is built from a list of measured and predicted phases of these elements, in the same method. Most of those were relaxed by a learned potential and then loosely by DFT, which in a few left the potential's cell as it was.", "In our tests the cohesive energies of 22 transition metals missed by 0.4 eV per atom on average, and a compound carries its elements' errors in proportion.", "The states at the Fermi level are averaged over about 0.1 eV.", "A label such as Ba1 counts that element's sites, in the structure's order.", "The formation energy is relative to bcc Ba, fcc Rh and grey Sn.", "Our list of phases has no other structure of this formula, so none was compared.", "r²SCAN puts grey tin, the reference for Sn, about 0.1 eV per atom too far below white tin, the metal (against the real difference in Mehl et al., arXiv:2010.07168). So a metal's formation energy can be about 0.1 eV too high for each Sn atom, as our fit to measured intermetallics also finds, with a wide scatter. That changes its energy above the hull only where elemental Sn is a competing phase."], "structure": {"cell": {"a": 4.493, "b": 11.769, "c": 14.553}, "sites": [["Ba", "4c", 0, 0.0034, 0.25], ["Ba", "8f", 0, 0.278, 0.6098], ["Rh", "4c", 0, 0.3252, 0.25], ["Rh", "8f", 0, 0.4372, 0.0868], ["Sn", "4a", 0, 0, 0]], "relaxed_in": "r²SCAN", "before_relaxation": {"source": "a calculated one from the Alexandria database", "space_group": "Cmcm", "cell": {"a": 4.539, "b": 11.88, "c": 14.637}, "sites": [["Ba", "4c", 0, 0.0048, 0.25], ["Ba", "8f", 0, 0.2779, 0.6094], ["Rh", "4c", 0, 0.3216, 0.25], ["Rh", "8f", 0, 0.4359, 0.0864], ["Sn", "4a", 0, 0, 0]]}}, "values": {"formation_energy_eV_per_atom": -0.408, "energy_above_hull_meV_per_atom": 15, "cohesive_energy_eV_per_atom": 4.08, "band_gap_eV": 0.0, "states_at_fermi_level_per_eV_per_atom": 0.6, "unenhanced_sommerfeld_coefficient_mJ_per_K2_per_mol_of_atoms": 1.42, "density_g_per_cm3": 7.24, "volume_Å3_per_atom": 27.48, "magnetic_order": "none", "formation_energy_with_spin_orbit_eV_per_atom": -0.408, "band_gap_with_spin_orbit_eV": 0.0, "states_at_fermi_level_with_spin_orbit_per_eV_per_atom": 0.61, "dimensions_of_bonding": 3, "is_polar": false, "nearest_neighbours_Å": {"Rh–Sn": 2.68, "Rh–Rh": 2.72, "Ba–Rh": 3.07}, "neighbours": {"Ba1": "7 Rh (2 at 3.07, 4 at 3.36 and 1 at 3.79 Å), 2 Sn at 3.64 Å and 6 Ba (2 at 3.89 and 4 at 3.98 Å)", "Ba2": "6 Rh at 3.27 to 3.42 Å, 3 Sn (1 at 3.64 and 2 at 3.80 Å) and 6 Ba at 3.89 to 4.08 Å", "Rh1": "2 Rh at 2.72 Å (122° apart) and 7 Ba (2 at 3.07, 4 at 3.27 and 1 at 3.79 Å)", "Rh2": "2 Sn at 2.68 Å, 2 Rh at 2.72 and 2.93 Å and 6 Ba at 3.36 to 3.42 Å", "Sn": "4 Rh at 2.68 Å and 8 Ba (4 at 3.64 and 4 at 3.80 Å) [icosahedron]"}, "lowest_mixture_of_other_formulas": [{"formula": "Ba2Rh2Sn", "space_group": "C2/c", "share_of_atoms": 0.536, "formation_energy_eV_per_atom": -0.501, "structure_is_from": "OQMD"}, {"formula": "Ba2Rh3", "space_group": "Cmce", "share_of_atoms": 0.357, "formation_energy_eV_per_atom": -0.202, "structure_is_from": "OQMD"}, {"formula": "Ba2Sn", "space_group": "Pnma", "share_of_atoms": 0.107, "formation_energy_eV_per_atom": -0.769, "structure_is_from": "the Materials Project"}], "energy_above_that_mixture_meV_per_atom": 15}, "notes_on_the_results": {"notes": ["The relaxed crystal is itself among the listed phases, one from Alexandria.", "No lower state came from starting with parallel or opposed spins."]}, "run_times": {"relaxation_and_ground_state": ["The learned potential PET-MAD, first guess at the structure, which DFT may not use (14 atoms): 14 s on 4 vCPUs (AMD EPYC).", "r²SCAN single point, 2 runs (14 atoms): 23 s (96 k-points, light settings) and 37 s (24 k-points, spin-polarised) on 4 vCPUs (AMD EPYC).", "r²SCAN single point, 9 runs: from 12 s (14 atoms, 96 k-points, spin-polarised, light settings) to 32 s (28 atoms, 48 k-points, spin-polarised, light settings) on 16 vCPUs, summing to 3.0 min.", "r²SCAN relaxation (14 atoms, 120 k-points, 6 steps): 17 s on 16 vCPUs (AMD EPYC).", "r²SCAN single point with band energies (14 atoms, 180 k-points, bands at 130 k-points): 28 s on 16 vCPUs (AMD EPYC).", "r²SCAN single point with density of states (14 atoms, 54 k-points, 432-point k-mesh for the density of states): 28 s on 16 vCPUs (AMD EPYC).", "r²SCAN+SOC single point with density of states (14 atoms, 54 k-points, 432-point k-mesh for the density of states): 58 s on 16 vCPUs (AMD EPYC).", "Together these used 87 vCPU-minutes."]}}